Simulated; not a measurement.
{"formula": "C20H20AgF6N4P", "space_group": "I-4", "property": "refractive index and optical absorption", "method": {"name": "r²SCAN+rVV10 by independent particles, moved to HSE06's gap, without excitons, local fields, phonons or spin–orbit coupling", "program": "dft", "known_error": "In our tests on three crystals of molecules or rare-gas atoms the refractive index was 6 to 9% too high, partly because their relaxed cells are denser than the measured ones."}, "notes": ["The onsets rest on HSE06's gap, which is too narrow in such crystals, and leave out excitons, which lower a real edge and so take back much of that error, or reverse it. In our two tests, that gap lay 0.3 and 0.4 eV above the measured edge of absorption.", "The remaining notes are on the crystal's structure and ground state.", "r²SCAN+rVV10 puts Cu's and Ag's filled d levels too high, so such a compound's gap is typically 0.6 to 1.1 eV too narrow, and can close."], "caution": "Some of these results are doubtful; see the notes after them.", "structure": {"cell": {"a": 13.404, "c": 5.838}, "sites": [["Ag", "2a", 0, 0, 0], ["C", "8g", 0.0657, 0.2174, 0.8347], ["C", "8g", 0.0962, 0.2912, 0.6838], ["C", "8g", 0.0957, 0.8533, 0.3711], ["C", "8g", 0.1543, 0.2642, 0.4961], ["C", "8g", 0.1647, 0.8194, 0.5303], ["P", "2c", 0, 0.5, 0.25], ["N", "8g", 0.0893, 0.1208, 0.8076], ["H", "8g", 0.0199, 0.2358, 0.9822], ["H", "8g", 0.0175, 0.8343, 0.3866], ["H", "8g", 0.0738, 0.3678, 0.7121], ["H", "8g", 0.1399, 0.7741, 0.6726], ["H", "8g", 0.1774, 0.3199, 0.3724], ["F", "4f", 0, 0.5, 0.5261], ["F", "8g", 0.0211, 0.6191, 0.2495]], "relaxed_in": "r²SCAN+rVV10", "starting_structure": "a measured one from the Crystallography Open Database"}, "values": {"refractive_index_at_long_wavelengths": 1.67, "electronic_permittivity": 2.78, "refractive_index_at_589_nm": 1.7, "birefringence_at_long_wavelengths": 0.008, "birefringence_at_589_nm": 0.009, "abbe_number": 30, "onset_of_direct_absorption_at_1_per_μm_eV": 4.25, "onset_above_band_gap_eV": 0.17, "onset_of_direct_absorption_at_10_per_μm_eV": 4.88, "direct_absorption_at_589_nm_per_μm": 0, "efficiency_of_an_ideal_solar_cell_0.5_μm_thick_by_direct_absorption_percent": 0.0}, "ground_state": {"method": "r²SCAN+rVV10", "program": "dft", "energy_above_hull_meV_per_atom": 207, "magnetic_order": "none"}, "notes_on_the_results": {"notes": ["Every transition is moved up by 1.26 eV, which makes the least direct gap 4.08 eV, as in HSE06. That is also its band gap.", "The transition across r²SCAN+rVV10's least direct gap, at Γ, is forbidden or nearly so: its Kane energy 2|p|²/m is under 0.01 eV. The first transition at that point whose mean Kane energy is 1 eV or more lies 1.79 eV higher.", "Some polarisation reaches 1 per μm at 4.24 eV, but from 4.40 to 4.82 eV none does, and only at 4.91 eV do they all. By axis, it is first reached at 4.24 eV across c and 4.91 eV along c. In between, the strongest absorption falls back to 0.00 per μm, at 4.55 eV.", "Up to 11 eV, the mean ε₂, smoothed by 0.1 eV, has peaks of 1.1 at 5.0 eV, 4.6 at 6.2 eV, 5.5 at 6.8 eV and 0.66 at 9.1 eV.", "A weaker band lies below the main absorption, and the onset at 1 per μm may be either's.", "The remaining notes are on the crystal's structure and ground state.", "Its volume ends 6% smaller than in the measured structure from which it began. The calculation leaves out thermal and zero-point expansion."]}, "run_times": {"this_property": ["HSE06 single point with band energies (52 atoms, 24 k-points, bands at 2 k-points): 37 s on 16 vCPUs (AMD EPYC).", "r²SCAN+rVV10 single point with independent-particle optics (52 atoms, 45 k-points, 220 bands, k·p interpolation between the k-points): 32 s on 16 vCPUs (AMD EPYC).", "r²SCAN+rVV10 single point with independent-particle optics (52 atoms, 45 k-points, 1 k-point for the optics, 73 empty bands): 27 s on 16 vCPUs (AMD EPYC).", "Together these used 26 vCPU-minutes."]}}